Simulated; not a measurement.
{"formula": "MgIn2O4", "space_group": "Imma", "property": "Bader charges", "method": {"name": "r²SCAN, with Bader's analysis of the density", "program": "our DFT code", "known_error": "In our tests on over 100 crystals, our DFT code's and VASP's mean charges of an element differed by 0.01 e in the median, and by about 0.3 e at most, in perchlorates, where our DFT code's match a calculation with all the electrons."}, "notes": ["Sites are numbered by element in the order of the structure's list, and are given only where an element's atoms differ by 0.05 e or more.", "A Bader charge is not an oxidation state: in a salt it's usually smaller, and in an alloy it also counts how the atoms share the space.", "Our own script averages the atoms' charges, and gives any maximum of the density on a bond between two like atoms of a non-metal or metalloid to those atoms.", "The remaining notes are on the crystal's structure and ground state.", "The gap of an oxide of Zn, Cd, In or tetravalent Sn in r²SCAN is often half the real one."], "values": {"mean_charges_e": {"Mg": 1.76, "In": 1.9, "O": -1.39}, "charges_of_unlike_sites_e": {"In1": 1.94, "In2": 1.86, "O1": -1.42, "O2": -1.36}, "mean_basin_volumes_Å3": {"Mg": 4.7, "In": 13.0, "O": 14.3}}, "structure": {"cell": {"a": 6.241, "b": 6.357, "c": 8.847}, "sites": [["Mg", "4c", 0.25, 0.25, 0.25], ["In", "4a", 0, 0, 0], ["In", "4e", 0, 0.25, 0.6308], ["O", "8h", 0, 0.0241, 0.2428], ["O", "8i", 0.2358, 0.25, 0.0119]], "relaxed_in": "r²SCAN", "starting_structure": "a calculated one from the Materials Project"}, "ground_state": {"method": "r²SCAN", "program": "our DFT code", "energy_above_hull_meV_per_atom": 33, "magnetic_order": "none"}, "run_times": {"this_property": ["Our DFT code, r²SCAN single point with Bader charges (14 atoms, 6×6×6 k-mesh): 15 s on 4 vCPUs (AMD EPYC)."]}}